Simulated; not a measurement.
{"material": "amorphous La₀.₉Al₀.₁O₀.₉₁N₀.₃₉ on Si", "family": "amorphous insulators on silicon, germanium and other cubic channels", "design": {"channel": "Si", "host": "La", "guest": "Al", "share": 0.1, "nitrogen": 0.3}, "what": "one cell of amorphous La₀.₉Al₀.₁O₀.₉₁N₀.₃₉", "formula": "Al4La36N16O36", "method": "Quenched from the melt with the learned potential PET-MAD, which also gave the vibrations, and relaxed with its cell in r²SCAN (our DFT code). The gap with vibrations is from one snapshot, so its difference from the gap at rest is noisy. A gap is at Γ. It passes over one filled level for every 20 anions, and up to as many empty ones that are spread over fewer than ten atoms. The optical permittivity is from r²SCAN in VASP.", "check_against_measurements": {"summary": "This method failed its check, against internal photoemission from one group on 12 channels and photoemission from seven groups on silicon. Between channels, a change in the insulator's conduction edge over the channel's valence edge was 0.68 eV off (root mean square), where 0.5 was allowed and predicting no change gives 0.70. A change of insulator was 0.69 eV off for electrons, against 0.64, and 0.87 for holes, against 0.92. Without silica, both were about twice as far off as predicting no change. Against internal photoemission, the conduction edges of insulators other than silica lay 0.5 eV too low on silicon, on average, and 0.5 eV too high on germanium. Barriers for holes were 0.7 eV too high on average, and Al₂O₃'s and HfO₂'s on silicon 0.9 to 2.3 eV too high. Nine of the alloy channels weren't compared, SiGe among them. The channel's gap, which the barrier for electrons subtracts, is unchecked, as are the density, the permittivity and the bonds.", "properties": {}}, "caveats": ["By our own rule, a cell is partly crystallised if its cations' strongest Bragg peak is over half a perfect crystal's. Glassy ones have 0.15 to 0.4 of it, and some lie between.", "The hybrid's gaps of these glasses can miss those of real films by about 2 eV either way. Silica's is 9.9 eV against a measured 8.9 (Afanas'ev and Stesmans, 2000)."], "quench_ps": 13.8, "partly_crystallised": false, "density_g_cm3": 5.747, "optical_permittivity_zz": 4.919, "gap_ev": {"r2scan": 2.213, "hse06": 2.946, "dielectric_dependent_pbe0": 3.339, "dielectric_dependent_pbe0_with_vibrations": 3.111}, "cations": {"Al": {"anions_around": 4.0, "median_bond_angstrom": 1.818}, "La": {"anions_around": 5.472, "median_bond_angstrom": 2.439}}, "largest_force_left_ev_angstrom": 0.053, "structure_from_learned_potential": {"lattice_angstrom": [[11.974, 0.0, 0.0], [0.0, 11.974, 0.0], [0.0, 0.0, 11.974]], "sites_fractional": [["La", 0.25, 0.1009, 0.362], ["O", 0.673, 0.0828, 0.1823], ["O", 0.4209, 0.4411, 0.7317], ["Al", 0.0657, 0.5533, 0.8544], ["La", 0.7867, 0.5504, 0.1397], ["O", 0.3991, 0.659, 0.9299], ["La", 0.5561, 0.7193, 0.0365], ["N", 0.4273, 0.069, 0.2104], ["O", 0.7327, 0.835, 0.2901], ["N", 0.2464, 0.2812, 0.6289], ["La", 0.7994, 0.747, 0.4445], ["La", 0.0121, 0.715, 0.6582], ["La", 0.4328, 0.3067, 0.5827], ["O", 0.8142, 0.7945, 0.642], ["La", 0.2543, 0.7973, 0.8447], ["La", 0.3177, 0.1594, 0.0389], ["N", 0.5967, 0.5805, 0.1642], ["La", 0.2739, 0.3764, 0.3197], ["Al", 0.5418, 0.4407, 0.1773], ["O", 0.8924, 0.8939, 0.942], ["O", 0.7294, 0.0008, 0.7349], ["La", 0.3425, 0.861, 0.1908], ["N", 0.9955, 0.7152, 0.4625], ["O", 0.9122, 0.1547, 0.1275], ["O", 0.1452, 0.4422, 0.4542], ["N", 0.1384, 0.4527, 0.1976], ["O", 0.1845, 0.1971, 0.1791], ["Al", 0.7336, 0.9209, 0.6099], ["La", 0.8769, 0.1768, 0.3302], ["La", 0.398, 0.8535, 0.5535], ["La", 0.0286, 0.0074, 0.8492], ["La", 0.263, 0.5348, 0.5905], ["N", 0.1864, 0.9401, 0.2748], ["O", 0.936, 0.6337, 0.8527], ["La", 0.7928, 0.1706, 0.6541], ["O", 0.401, 0.2299, 0.4058], ["O", 0.1878, 0.1515, 0.8748], ["La", 0.5083, 0.6044, 0.3556], ["La", 0.5487, 0.9951, 0.8118], ["La", 0.7755, 0.7559, 0.8378], ["O", 0.7325, 0.263, 0.8378], ["O", 0.5897, 0.7962, 0.8507], ["N", 0.346, 0.3352, 0.9691], ["La", 0.078, 0.0278, 0.1333], ["O", 0.831, 0.3938, 0.0293], ["O", 0.687, 0.5959, 0.4404], ["N", 0.1491, 0.9046, 0.984], ["O", 0.2274, 0.7036, 0.176], ["O", 0.5904, 0.402, 0.3174], ["La", 0.7833, 0.9059, 0.1208], ["La", 0.5034, 0.6172, 0.7704], ["La", 0.7423, 0.4111, 0.4558], ["O", 0.5898, 0.3262, 0.0998], ["O", 0.1497, 0.6443, 0.9373], ["N", 0.5316, 0.1143, 0.973], ["O", 0.8312, 0.9967, 0.5218], ["O", 0.8569, 0.3558, 0.6262], ["La", 0.2681, 0.5426, 0.0703], ["La", 0.0874, 0.774, 0.2972], ["La", 0.0561, 0.3, 0.5657], ["La", 0.0286, 0.3341, 0.0903], ["La", 0.0285, 0.989, 0.5402], ["O", 0.9638, 0.8824, 0.1846], ["N", 0.0467, 0.4122, 0.91], ["N", 0.1031, 0.8857, 0.7191], ["O", 0.3981, 0.4668, 0.2049], ["O", 0.5606, 0.895, 0.1116], ["N", 0.0453, 0.1539, 0.4295], ["N", 0.8753, 0.3764, 0.3174], ["O", 0.685, 0.5605, 0.8282], ["N", 0.5983, 0.8912, 0.5442], ["La", 0.7406, 0.2192, 0.0342], ["La", 0.5153, 0.3055, 0.8836], ["Al", 0.5407, 0.0426, 0.1084], ["La", 0.5597, 0.2144, 0.301], ["N", 0.1166, 0.5484, 0.7108], ["O", 0.394, 0.4766, 0.4578], ["O", 0.2596, 0.0014, 0.531], ["O", 0.9501, 0.645, 0.1944], ["N", 0.4408, 0.7983, 0.3545], ["O", 0.7581, 0.7236, 0.0386], ["La", 0.8389, 0.4328, 0.8292], ["La", 0.5835, 0.9322, 0.3501], ["O", 0.4635, 0.1732, 0.7297], ["La", 0.0125, 0.752, 0.0263], ["La", 0.0133, 0.5171, 0.335], ["La", 0.2731, 0.0896, 0.7045], ["La", 0.2172, 0.3503, 0.8224], ["O", 0.3622, 0.6946, 0.6557], ["O", 0.7054, 0.2149, 0.4493], ["O", 0.9854, 0.1255, 0.677], ["O", 0.376, 0.9288, 0.7526]]}, "structure_after_r2scan": {"lattice_angstrom": [[11.747, 0.056, -0.181], [0.056, 12.198, -0.218], [-0.181, -0.218, 11.921]], "sites_fractional": [["La", 0.2404, 0.1134, 0.3797], ["O", 0.6866, 0.0768, 0.1805], ["O", 0.369, 0.4501, 0.7205], ["Al", 0.0526, 0.5515, 0.8341], ["La", 0.8129, 0.5526, 0.1186], ["O", 0.3916, 0.6576, 0.9326], ["La", 0.5624, 0.7073, 0.0377], ["N", 0.4376, 0.0599, 0.2046], ["O", 0.7353, 0.8422, 0.3101], ["N", 0.2353, 0.2504, 0.6264], ["La", 0.8212, 0.7203, 0.4212], ["La", 0.0166, 0.7294, 0.668], ["La", 0.41, 0.3073, 0.5888], ["O", 0.8223, 0.784, 0.6263], ["La", 0.2701, 0.8155, 0.8454], ["La", 0.3197, 0.158, 0.0354], ["N", 0.6326, 0.578, 0.1699], ["La", 0.2986, 0.3964, 0.3101], ["Al", 0.5557, 0.4507, 0.1792], ["O", 0.8965, 0.8981, 0.9546], ["O", 0.7577, 0.9738, 0.75], ["La", 0.3517, 0.8756, 0.1968], ["N", 0.0546, 0.6941, 0.4837], ["O", 0.9226, 0.1575, 0.1219], ["O", 0.162, 0.4162, 0.452], ["N", 0.1382, 0.4603, 0.2046], ["O", 0.1934, 0.2002, 0.1805], ["Al", 0.7408, 0.9092, 0.6136], ["La", 0.8714, 0.1777, 0.3214], ["La", 0.3917, 0.857, 0.5574], ["La", 0.0106, 0.0222, 0.8495], ["La", 0.2306, 0.5551, 0.5837], ["N", 0.195, 0.9409, 0.2863], ["O", 0.9077, 0.6087, 0.8328], ["La", 0.7805, 0.1583, 0.6427], ["O", 0.3956, 0.2394, 0.4008], ["O", 0.1613, 0.1672, 0.889], ["La", 0.5132, 0.6194, 0.3596], ["La", 0.56, 0.0198, 0.7971], ["La", 0.7841, 0.7733, 0.8377], ["O", 0.7363, 0.2337, 0.8304], ["O", 0.5985, 0.751, 0.8455], ["N", 0.3442, 0.3339, 0.9746], ["La", 0.0825, 0.0286, 0.1456], ["O", 0.8498, 0.3792, 0.0109], ["O", 0.687, 0.5967, 0.4591], ["N", 0.1562, 0.9196, 0.9889], ["O", 0.2028, 0.7173, 0.1413], ["O", 0.5668, 0.4052, 0.3217], ["La", 0.7887, 0.8942, 0.1335], ["La", 0.4853, 0.6037, 0.7675], ["La", 0.7276, 0.4056, 0.4588], ["O", 0.6, 0.3311, 0.1041], ["O", 0.1258, 0.6823, 0.8506], ["N", 0.5393, 0.1144, 0.9749], ["O", 0.8209, 0.9877, 0.5196], ["O", 0.8298, 0.3409, 0.6261], ["La", 0.2611, 0.5449, 0.0541], ["La", 0.104, 0.7689, 0.3032], ["La", 0.0473, 0.303, 0.5681], ["La", 0.0528, 0.3309, 0.0813], ["La", 0.0247, 0.9904, 0.538], ["O", 0.9777, 0.8715, 0.1882], ["N", 0.0984, 0.4641, 0.948], ["N", 0.0979, 0.9091, 0.722], ["O", 0.4111, 0.5032, 0.1884], ["O", 0.5733, 0.8899, 0.09], ["N", 0.0363, 0.1439, 0.4251], ["N", 0.8734, 0.3678, 0.342], ["O", 0.6273, 0.4742, 0.8305], ["N", 0.5882, 0.9198, 0.5726], ["La", 0.7501, 0.2127, 0.0296], ["La", 0.5196, 0.3132, 0.8944], ["Al", 0.5531, 0.0344, 0.1028], ["La", 0.5535, 0.2158, 0.2864], ["N", 0.0832, 0.4858, 0.6957], ["O", 0.3819, 0.5172, 0.4572], ["O", 0.2585, 0.0025, 0.5384], ["O", 0.9169, 0.6492, 0.26], ["N", 0.4527, 0.8123, 0.3606], ["O", 0.7675, 0.72, 0.0314], ["La", 0.8138, 0.4194, 0.8138], ["La", 0.5989, 0.9515, 0.3808], ["O", 0.4655, 0.1842, 0.7331], ["La", 0.043, 0.7686, 0.0161], ["La", 0.0182, 0.5023, 0.3491], ["La", 0.2595, 0.0866, 0.7155], ["La", 0.2125, 0.3533, 0.819], ["O", 0.3408, 0.7077, 0.6691], ["O", 0.6925, 0.2055, 0.4374], ["O", 0.9757, 0.1294, 0.6723], ["O", 0.3863, 0.9411, 0.7578]]}, "run_times": ["r²SCAN and HSE06 on the channel's crystal in our DFT code (8 atoms): 26 s on 16 vCPUs (Intel Xeon).", "melt, quench and vibrations of the glass with PET-MAD, 6 runs (92 atoms): 1,644 to 2,955 s each on 4 vCPUs (AMD EPYC).", "r²SCAN relaxation of the glass in our DFT code, 6 runs (92 atoms): 288 to 841 s each on 16 vCPUs (AMD EPYC, Intel Xeon).", "levels of the glass in our DFT code, once with HSE06 and twice with dielectric-dependent PBE0, 6 runs (92 atoms): 302 to 746 s each on 16 vCPUs (AMD EPYC, Intel Xeon).", "melt and quench of the insulator on the channel with PET-MAD, 10 runs (208 atoms): 498 to 1,017 s each on 16 vCPUs (AMD EPYC, Intel Xeon).", "r²SCAN relaxation of the stack in our DFT code, 10 runs (208 atoms): 173 to 416 s each on 16 vCPUs (AMD EPYC, Intel Xeon)."]}